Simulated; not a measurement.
{"formula": "PtSb2", "space_group": "Pa-3", "property": "relaxed structure and ground state", "method": {"name": "optB86b-vdW", "program": "VASP 6.6.1", "in_general": "The crystal is relaxed with density functional theory in VASP, a plane-wave PAW code, using optB86b-vdW, a nonlocal van der Waals functional, with spin. DFT starts from a learned potential's guess (PET-MAD or PET-OMat) where that lies near the starting structure, and from the starting structure too where the guess goes far. A few collinear magnetic orders are tried wherever a moment survives, and the relaxation keeps the starting symmetry unless such an order lowers it. All this is at 0 K, for perfectly ordered crystals, without zero-point energy, spin–orbit coupling or a Hubbard U. VASP gives the energies, forces and stresses, and our own optimiser moves the atoms and the cell, with the stress corrected for the finite cutoff."}, "values": {"volume_Å3_per_atom": 23.07, "density_g_per_cm3": 10.53, "formation_energy_eV_per_atom": -0.451, "band_gap_eV": 0.0, "magnetic_order": "none"}, "structure": {"cell": {"a": 6.517}, "sites": [["Pt", "4a", 0, 0, 0], ["Sb", "8c", 0.3746, 0.3746, 0.3746]], "relaxed_in": "optB86b-vdW", "starting_structure": "a measured one from the Crystallography Open Database", "before_relaxation": {"space_group": "Pa-3", "cell": {"a": 6.442}, "sites": [["Pt", "4a", 0, 0, 0], ["Sb", "8c", 0.3753, 0.3753, 0.3753]]}}, "measured": ["Measured at an unlisted temperature: a = 6.442 Å (Zeitschrift für anorganische und allgemeine Chemie, 1994; COD 9012348). The relaxed volume is 3.5% larger. In the measured cell, the relaxed fractional coordinates put every atom within 0.01 Å of its measured place."], "notes_on_the_results": {"notes": ["Relaxed PtSb₂: space group Pa-3, 12 atoms in the primitive cell, 23.07 Å³ per atom, 10.53 g/cm³", "Neighbours: Pt has 6 Sb at 2.70 Å [octahedron, angles 85 to 95°]. Sb has 3 Pt at 2.70 Å and 1 Sb at 2.83 Å.", "Formation energy: −0.451 eV per atom, from fcc Pt (space group Fm-3m) and rhombohedral Sb (space group R-3m).", "Magnetism: no moments. No lower state came from starting with parallel spins.", "Band gap (optB86b-vdW): none, as the valence and conduction bands overlap, by at least 0.26 eV. The density of states at the Fermi level, averaged over about 0.1 eV, is 0.12 per eV per atom."]}, "run_times": {"this_calculation": ["VASP, optB86b-vdW single point, 4 runs (12 atoms): from 42 s (3×3×3 k-mesh, spin-polarised, light settings) to 3.5 min (250 k-points) on 16 vCPUs, summing to 7.7 min.", "The learned potential PET-OMat, finite-difference Hessian to precondition DFT's relaxation (12 atoms): 10 s on 4 vCPUs (Intel Xeon).", "VASP, optB86b-vdW relaxation (12 atoms, 5×5×5 k-mesh, 3 steps): 4.5 min on 16 vCPUs (Intel Xeon).", "VASP, optB86b-vdW single point with band energies (12 atoms, 250 k-points, bands at 136 k-points): 12 min on 16 vCPUs (AMD EPYC).", "Together these used 6.6 vCPU-hours."]}}